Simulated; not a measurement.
{"formula": "KGdMnSe3", "space_group": "Cmcm", "property": "relaxed structure and formation energy", "method": {"name": "r²SCAN+rVV10", "program": "dft"}, "notes": ["A learned potential took the relaxation's first steps, and DFT finished it. No distortion of lower symmetry was looked for, except any that an order of spins or orbitals brings, so the crystal may be unstable against one.", "The hull is built from a list of measured and predicted phases of these elements, in the same method. Most of those were relaxed by a learned potential and then loosely by DFT, which in a few left the potential's cell as it was.", "In our tests the cohesive energies of 22 transition metals missed by 0.4 eV per atom on average, and a compound carries its elements' errors in proportion.", "A label such as Se1 counts that element's sites, in the structure's order.", "Our list of phases has no other structure of this formula, so none was compared.", "Its gap is called direct or indirect in the zone of the magnetic cell, which is twice as large as the crystal's primitive cell and folds its bands.", "Without a U, the gap in r²SCAN+rVV10 of a compound with moments on an open d shell can be several times too narrow.", "r²SCAN+rVV10 can choose the wrong magnetic order, or give one to a crystal that really has none."], "caution": "Some of these results are doubtful; see the notes after them.", "values": {"formation_energy_eV_per_atom": -1.635, "energy_above_hull_meV_per_atom": 23, "cohesive_energy_eV_per_atom": 4.43, "band_gap_eV": 1.98, "gap_is_direct": false, "least_direct_gap_eV": 2.02, "density_g_per_cm3": 4.88, "volume_Å3_per_atom": 27.69, "magnetic_order": "antiferromagnetic", "kind_of_order_is_decided_in_this_method": true, "net_moment_μB_per_formula_unit": 0.0, "dimensions_of_bonding": 3, "is_polar": false, "nearest_neighbours_Å": {"Mn–Se": 2.47, "Gd–Se": 2.89, "K–Se": 3.32}, "neighbours": {"K": "8 Se (2 at 3.32, 4 at 3.44 and 2 at 3.83 Å) and 2 Mn at 3.77 Å", "Gd": "6 Se (4 at 2.89 and 2 at 2.92 Å) [GdSe₆ octahedron]", "Mn": "4 Se (2 at 2.47 and 2 at 2.55 Å) [MnSe₄ tetrahedron]", "Se1": "2 Mn at 2.55 Å (110° apart), 2 Gd at 2.92 Å and 2 K at 3.32 Å", "Se2": "1 Mn at 2.47 Å, 2 Gd at 2.89 Å and 3 K (2 at 3.44 and 1 at 3.83 Å)"}, "shortest_distances_of_other_pairs_Å": {"Gd–Mn": 3.51}, "lowest_mixture_of_other_formulas": [{"formula": "KGdSe2", "space_group": "R-3m", "share_of_atoms": 0.667, "formation_energy_eV_per_atom": -2.023, "structure_is_by_analogy": true}, {"formula": "MnSe", "space_group": "P6_3/mmc", "share_of_atoms": 0.333, "formation_energy_eV_per_atom": -0.93, "structure_is_from": "the Materials Project"}], "energy_above_that_mixture_meV_per_atom": 23}, "structure": {"cell": {"a": 4.177, "b": 14.373, "c": 11.067}, "sites": [["K", "4c", 0, 0.255, 0.25], ["Gd", "4a", 0, 0, 0], ["Mn", "4c", 0, 0.5366, 0.25], ["Se", "4c", 0, 0.9343, 0.25], ["Se", "8f", 0, 0.3694, 0.5627]], "relaxed_in": "r²SCAN+rVV10", "before_relaxation": {"source": "a calculated one from the Open Quantum Materials Database", "space_group": "Cmcm", "cell": {"a": 4.197, "b": 14.808, "c": 11.1}, "sites": [["K", "4c", 0, 0.2523, 0.25], ["Gd", "4a", 0, 0, 0], ["Mn", "4c", 0, 0.5334, 0.25], ["Se", "4c", 0, 0.932, 0.25], ["Se", "8f", 0, 0.3731, 0.5648]]}}, "notes_on_the_results": {"notes": ["Through its 6 Se, Gd shares edges with 2 Gd and 4 Mn, and corners with 2 Gd (Gd–Se–Gd 142°). Through its 4 Se, Mn shares edges with 4 Gd, and corners with 2 Mn (Mn–Se–Mn 110°). That count leaves out K.", "The formation energy is relative to bcc K, ferromagnetic hcp Gd, antiferromagnetic δ-Mn (lower in r²SCAN+rVV10 than its usual form) and trigonal Se.", "In its magnetic order, a distortion shifts atoms by up to 0.01 Å, which is averaged out in the structure that is given."], "on_the_method": {"known_error": "On compounds with a large volume per atom in our tests, it missed measured formation enthalpies by 0.06 eV per atom and volumes by 1.7% on average. Its competing phases and elements may have used any of our builds. Put on one zero, their energies agreed within 0.13 meV per atom in nine of ten, but about one magnetic run in fifty ended in another state."}}, "run_times": {"relaxation_and_ground_state": ["The learned potential PET-OMat, first guess at the structure, which DFT may not use (12 atoms): 12 s on 4 vCPUs (AMD EPYC).", "r²SCAN+rVV10 single point, 9 runs (spin-polarised): from 11 s to 34 s (both of those: 12 atoms, 24 k-points, light settings) on 4 vCPUs, summing to 3.4 min.", "r²SCAN+rVV10 single point, 5 runs (spin-polarised): from 13 s (24 atoms, 12 k-points, light settings) to 69 s (24 atoms, 60 k-points) on 16 vCPUs (Intel Xeon), summing to 2.1 min.", "r²SCAN+rVV10 relaxation, 2 runs (spin-polarised): 18 s (12 atoms, 24 k-points, 6 steps) and 35 s (24 atoms, 12 k-points, 5 steps) on 16 vCPUs (Intel Xeon).", "r²SCAN+rVV10 single point with band energies, 3 runs (24 atoms, 60 k-points, spin-polarised): from 85 s (bands at 20 k-points) to 1.9 min (bands at 69 k-points) on 16 vCPUs (Intel Xeon), summing to 5.1 min.", "Together these used 2.4 vCPU-hours."]}}